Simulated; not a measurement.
{"material": "Pm-3m TaIr₃(110) on Immm Nb₃B₄(001)", "family": "joints between two conductors", "design": {"substrate": "Nb3B4", "film": "TaIr3", "fit": 1}, "method": "One abrupt interface between two stoichiometric slabs in vacuum, at 0 K, with the film strained to the substrate. Indices are on the axes of each space group's standard setting. Each crystal was relaxed beforehand in r²SCAN+rVV10 in VASP. The learned potential PET-MAD ranked its faces and endings, and with D3 chose the arrangement, and but for magnetic metals and some other magnets set the film's thinning and inner displacements and each slab's far face, which DFT holds as they are. r²SCAN+rVV10 in our DFT code (PAW, 480 eV, dipole correction) relaxed up to 6 Å on each side of the interface, and the same atoms of each slab alone, for up to three pairs of endings. The values are those of the pair with the highest work of separation less the cost of its two cuts, which is the potential's less what the bare slabs gain in DFT.", "check_against_measurements": {"summary": "The works were compared with published values for 30 pairs. The 6 pairs of solid elements, whose values rest on estimated surface energies, were 0.27 J/m² off (root mean square), but the 24 of a metal on a carbide, nitride or boride, mostly measured as liquid drops and then raised by 28% (the median by which the solid metals' calculated surface energies exceed their liquids' measured surface tensions), were 1.3 J/m² too high on average, and their differences hardly beat predicting none (1.15 against 1.26 J/m²). The work functions of 41 faces, nearly all of elements, were 0.31 eV off, and 0.11 eV too low on average. Works between other compounds, and the distance, are unchecked. About a fifth of the library was added after this comparison: most of its magnets, ordered alloys and semimetals, every crystal of over 24 atoms, and those with Pr, Nd or a noble gas.", "properties": {"work of separation": {"bar": "missed, with an error in a change of 1.18 J/m², against a bar of 0.45 and 1.44 for predicting no change", "least_change_taken_as_resolved": "1.45 J/m²"}, "contact potential": {"bar": "missed, with an error in a change of 0.41 eV, against a bar of 0.30 and 0.82 for predicting no change", "least_change_taken_as_resolved": "0.45 eV"}}}, "warnings": ["Nothing tests how far the two crystals would react in time, or whether this interface could be grown. Other faces, endings or oxygen contents can give very different values."], "substrate": {"formula": "Nb3B4", "space_group": "Immm", "lattice_lengths_A": [3.141, 3.298, 14.069], "face": "(001)", "cells_in_the_ending": 1, "outer_planes_before_relaxing": "Nb, B at 0.7 Å, B at 1.7 Å, Nb at 2.6 Å", "on_the_relaxed_bare_face": "each element's outermost atom lies at a depth of 0.0 Å for Nb and 0.7 Å for B", "bare_work_function_eV": 4.05}, "film": {"formula": "TaIr3", "space_group": "Pm-3m", "lattice_lengths_A": [3.886, 3.886, 3.886], "face": "(110)", "cells_in_the_ending": 1, "outer_planes_before_relaxing": "Ir₂, TaIr at 1.4 Å, Ir₂ at 2.7 Å", "on_the_relaxed_bare_face": "each element's outermost atom lies at a depth of 0.0 Å for Ir and 1.2 Å for Ta", "note": "The lattice lengths are the unstrained crystal's, and the bare levels the strained film's.", "bare_work_function_eV": 4.64}, "fit": "3 cells of TaIr₃(110) on 6 of Nb₃B₄(001), with [1-11] along [010], in 62.2 Å² and 144 atoms; the film is strained by −1.0% and −2.0% in the plane and +0.9% along its normal", "values": {"work_of_separation_J_per_m2": 5.07, "shortest_distance_across_A": 2.38, "contact_potential_eV": 0.59}, "standard_errors": {}, "definitions": {"work_of_separation_J_per_m2": "The energy to part the interface into two relaxed slabs, with the film still strained.", "shortest_distance_across_A": "The shortest distance between an atom of the substrate and one of the film.", "contact_potential_eV": "The film's work function less the substrate's, on the bare faces that join."}, "search": ["the learned potential PET-MAD, with D3's dispersion, relaxed 32 placings of 2 pairs of endings, and has a work of separation of 5.24 J/m² for this one", "Nb₃B₄ ends, before relaxing and in one cell of its face, in Nb, B at 0.7 Å, B at 1.7 Å, Nb at 2.6 Å", "TaIr₃ ends, before relaxing and in one cell of its face, in Ir₂, TaIr at 1.4 Å, Ir₂ at 2.7 Å"], "other_endings": ["in the same DFT with TaIr₃ ending in TaIr, Ir₂ at 1.4 Å, TaIr at 2.7 Å, which ranks 0.96 J/m² behind: contact potential +0.00 eV and work of separation 4.09 J/m², with a bare work function of 4.05 eV for TaIr₃ and Ir–Nb nearest across (its joined cell's furthest atom, of Ir, moved 0.16 Å)"], "bonding": "shortest distance across 2.38 Å (Ir–Nb, the film's atom first); contacts within 1.17 times their covalent radii and 0.7 Å of both atoms' shortest: Ir–Nb 22.5 per nm² at 2.38–3.16 Å", "structure": {"cell_A": [[0.0, 6.596, 0.0], [-9.423, 0.0, 0.0], [0.0, 0.0, 40.32]], "symbols": "Nb B B Nb B B Nb Nb B B Nb B B Nb Nb B B Nb B B Nb Nb B B Nb B B Nb Nb B B Nb B B Nb Nb B B Nb B B Nb Nb B B Nb B B Nb Nb B B Nb B B Nb Nb B B Nb B B Nb Nb B B Nb B B Nb Nb B B Nb B B Nb Nb B B Nb B B Nb Ta Ir Ir Ir Ta Ir Ir Ir Ta Ir Ir Ir Ta Ir Ir Ir Ta Ir Ir Ir Ta Ir Ir Ir Ta Ir Ir Ir Ta Ir Ir Ir Ta Ir Ir Ir Ta Ir Ir Ir Ta Ir Ir Ir Ta Ir Ir Ir Ta Ir Ir Ir Ta Ir Ir Ir Ta Ir Ir Ir", "substrate_atoms": 84, "positions_from_the_learned_potential_A": [[-6.28, 1.65, 6.9], [-4.71, 3.29, 7.6], [-6.28, 3.3, 8.54], [-4.71, 1.65, 9.44], [-3.14, 3.3, 10.34], [-4.71, 0.0, 11.3], [-3.14, 1.65, 12.03], [-4.71, 3.3, 13.86], [-6.28, 1.64, 14.59], [-4.71, 1.64, 15.53], [-6.28, 6.59, 16.45], [-4.71, 1.61, 17.35], [-3.14, 1.67, 18.21], [-4.7, 0.0, 19.2], [-6.28, 4.95, 6.9], [-4.71, 6.59, 7.6], [-6.28, 6.59, 8.54], [-4.71, 4.95, 9.44], [-3.14, 6.6, 10.34], [-4.71, 3.3, 11.3], [-3.14, 4.95, 12.03], [-4.71, 6.6, 13.86], [-6.28, 4.95, 14.59], [-4.71, 4.95, 15.53], [-6.28, 3.28, 16.43], [-4.71, 4.99, 17.36], [-3.15, 4.98, 18.23], [-4.71, 3.29, 19.01], [-3.14, 1.65, 6.9], [-1.57, 3.29, 7.6], [-3.14, 3.3, 8.54], [-1.57, 1.65, 9.44], [-0.0, 3.3, 10.34], [-1.57, 0.0, 11.3], [0.0, 1.65, 12.03], [-1.57, 3.3, 13.86], [-3.14, 1.65, 14.59], [-1.57, 1.66, 15.54], [-3.14, 0.01, 16.45], [-1.57, 1.71, 17.36], [-9.42, 1.71, 18.35], [-1.52, 0.03, 18.97], [-3.14, 4.95, 6.9], [-1.57, 6.59, 7.6], [-3.14, 6.59, 8.54], [-1.57, 4.95, 9.44], [-0.0, 6.6, 10.34], [-1.57, 3.3, 11.3], [0.0, 4.95, 12.03], [-1.57, 6.6, 13.86], [-3.14, 4.95, 14.58], [-1.57, 4.95, 15.53], [-3.14, 3.32, 16.44], [-1.58, 4.93, 17.34], [-0.01, 4.91, 18.26], [-1.66, 3.36, 19.14], [-0.0, 1.65, 6.9], [-7.85, 3.29, 7.6], [-0.0, 3.3, 8.54], [-7.86, 1.65, 9.44], [-6.28, 3.3, 10.34], [-7.85, 0.0, 11.3], [-6.28, 1.65, 12.03], [-7.85, 3.3, 13.86], [-0.0, 1.65, 14.59], [-7.86, 1.65, 15.54], [-9.42, 0.0, 16.45], [-7.85, 1.64, 17.36], [-6.27, 1.6, 18.22], [-7.91, 6.56, 19.03], [-0.0, 4.95, 6.9], [-7.85, 6.59, 7.6], [-0.0, 6.59, 8.54], [-7.86, 4.95, 9.44], [-6.28, 6.6, 10.34], [-7.85, 3.3, 11.3], [-6.28, 4.95, 12.03], [-7.85, 6.6, 13.86], [-9.42, 4.95, 14.6], [-7.85, 4.94, 15.54], [-0.0, 3.3, 16.48], [-7.85, 4.9, 17.36], [-6.26, 4.94, 18.22], [-7.73, 3.25, 19.07], [-6.1, 4.32, 33.41], [-7.67, 2.12, 33.42], [-6.89, 6.5, 32.21], [-8.45, 4.33, 32.21], [-7.67, 2.12, 30.78], [-6.1, 4.32, 30.78], [-8.45, 4.32, 29.38], [-6.89, 6.51, 29.38], [-6.1, 4.32, 27.99], [-7.67, 2.12, 27.99], [-6.88, 6.52, 26.61], [-8.45, 4.32, 26.61], [-7.67, 2.13, 25.2], [-6.1, 4.32, 25.2], [-8.46, 4.32, 23.85], [-6.88, 6.52, 23.91], [-6.11, 4.32, 22.35], [-7.66, 2.15, 22.48], [-6.85, 6.57, 21.23], [-8.55, 4.41, 21.1], [-9.24, 6.52, 33.41], [-1.39, 4.31, 33.42], [-0.61, 2.11, 32.21], [-2.16, 6.53, 32.21], [-1.39, 4.32, 30.78], [-9.24, 6.51, 30.78], [-2.17, 6.52, 29.38], [-0.6, 2.12, 29.38], [-9.24, 6.52, 27.99], [-1.39, 4.32, 27.99], [-0.6, 2.12, 26.61], [-2.17, 6.52, 26.61], [-1.39, 4.3, 25.19], [-9.24, 6.52, 25.24], [-2.17, 6.5, 23.91], [-0.6, 2.11, 23.8], [-9.25, 6.53, 22.48], [-1.38, 4.27, 22.44], [-0.34, 1.95, 20.8], [-2.21, 6.49, 21.25], [-2.95, 2.12, 33.41], [-4.53, 6.51, 33.42], [-3.75, 4.3, 32.21], [-5.3, 2.13, 32.21], [-4.53, 6.52, 30.78], [-2.96, 2.12, 30.78], [-5.31, 2.12, 29.38], [-3.74, 4.31, 29.38], [-2.96, 2.12, 27.99], [-4.53, 6.52, 27.99], [-3.74, 4.32, 26.61], [-5.31, 2.12, 26.61], [-4.53, 6.51, 25.22], [-2.96, 2.12, 25.19], [-5.3, 2.12, 23.85], [-3.75, 4.31, 23.84], [-2.96, 2.14, 22.33], [-4.53, 6.52, 22.47], [-3.68, 4.38, 21.07], [-5.38, 2.08, 21.12]], "relaxed_positions_A": [[-6.28, 1.65, 6.9], [-4.71, 3.29, 7.6], [-6.28, 3.3, 8.54], [-4.71, 1.65, 9.44], [-3.14, 3.3, 10.34], [-4.71, 0.0, 11.3], [-3.14, 1.65, 12.03], [-4.71, 3.3, 13.86], [-6.28, 1.64, 14.6], [-4.71, 1.64, 15.56], [-6.28, 6.59, 16.47], [-4.71, 1.61, 17.4], [-3.14, 1.67, 18.26], [-4.7, 0.01, 19.31], [-6.28, 4.95, 6.9], [-4.71, 6.59, 7.6], [-6.28, 6.59, 8.54], [-4.71, 4.95, 9.44], [-3.14, 6.6, 10.34], [-4.71, 3.3, 11.3], [-3.14, 4.95, 12.03], [-4.71, 6.6, 13.86], [-6.28, 4.95, 14.6], [-4.71, 4.95, 15.56], [-6.28, 3.27, 16.46], [-4.71, 4.99, 17.4], [-3.15, 4.99, 18.27], [-4.72, 3.28, 19.08], [-3.14, 1.65, 6.9], [-1.57, 3.29, 7.6], [-3.14, 3.3, 8.54], [-1.57, 1.65, 9.44], [-0.0, 3.3, 10.34], [-1.57, 0.0, 11.3], [0.0, 1.65, 12.03], [-1.57, 3.3, 13.86], [-3.14, 1.65, 14.61], [-1.57, 1.66, 15.56], [-3.14, 0.01, 16.47], [-1.56, 1.71, 17.4], [-9.41, 1.68, 18.32], [-1.52, 0.05, 19.03], [-3.14, 4.95, 6.9], [-1.57, 6.59, 7.6], [-3.14, 6.59, 8.54], [-1.57, 4.95, 9.44], [-0.0, 6.6, 10.34], [-1.57, 3.3, 11.3], [0.0, 4.95, 12.03], [-1.57, 6.6, 13.86], [-3.14, 4.95, 14.6], [-1.57, 4.95, 15.55], [-3.14, 3.33, 16.47], [-1.58, 4.95, 17.39], [-0.01, 4.92, 18.27], [-1.63, 3.35, 19.19], [-0.0, 1.65, 6.9], [-7.85, 3.29, 7.6], [-0.0, 3.3, 8.54], [-7.86, 1.65, 9.44], [-6.28, 3.3, 10.34], [-7.85, 0.0, 11.3], [-6.28, 1.65, 12.03], [-7.85, 3.3, 13.86], [-0.0, 1.65, 14.61], [-7.85, 1.65, 15.56], [-9.42, -0.0, 16.45], [-7.85, 1.63, 17.39], [-6.27, 1.59, 18.26], [-7.9, 6.53, 19.08], [-0.0, 4.95, 6.9], [-7.85, 6.59, 7.6], [-0.0, 6.59, 8.54], [-7.86, 4.95, 9.44], [-6.28, 6.6, 10.34], [-7.85, 3.3, 11.3], [-6.28, 4.95, 12.03], [-7.85, 6.6, 13.86], [-9.42, 4.94, 14.61], [-7.85, 4.94, 15.56], [-0.0, 3.3, 16.48], [-7.85, 4.91, 17.39], [-6.26, 4.93, 18.25], [-7.76, 3.25, 19.1], [-6.09, 4.33, 33.47], [-7.67, 2.12, 33.48], [-6.89, 6.51, 32.27], [-8.44, 4.34, 32.27], [-7.67, 2.13, 30.84], [-6.1, 4.33, 30.84], [-8.45, 4.33, 29.44], [-6.88, 6.52, 29.44], [-6.1, 4.33, 28.05], [-7.67, 2.13, 28.05], [-6.88, 6.53, 26.66], [-8.45, 4.33, 26.66], [-7.67, 2.13, 25.25], [-6.1, 4.32, 25.27], [-8.46, 4.34, 23.93], [-6.87, 6.52, 23.97], [-6.12, 4.35, 22.38], [-7.67, 2.17, 22.54], [-6.86, 6.61, 21.27], [-8.54, 4.41, 21.15], [-9.24, 6.52, 33.47], [-1.39, 4.32, 33.48], [-0.61, 2.11, 32.27], [-2.16, 6.53, 32.27], [-1.39, 4.33, 30.84], [-9.24, 6.52, 30.84], [-2.17, 6.53, 29.44], [-0.6, 2.12, 29.44], [-9.24, 6.52, 28.05], [-1.39, 4.33, 28.05], [-0.6, 2.13, 26.66], [-2.17, 6.53, 26.66], [-1.39, 4.32, 25.24], [-9.24, 6.53, 25.29], [-2.18, 6.52, 23.97], [-0.6, 2.12, 23.87], [-9.25, 6.53, 22.51], [-1.37, 4.27, 22.5], [-0.42, 1.99, 20.96], [-2.21, 6.45, 21.3], [-2.95, 2.13, 33.47], [-4.53, 6.52, 33.48], [-3.75, 4.31, 32.27], [-5.3, 2.14, 32.27], [-4.53, 6.52, 30.84], [-2.96, 2.13, 30.84], [-5.31, 2.13, 29.44], [-3.74, 4.32, 29.44], [-2.96, 2.13, 28.05], [-4.53, 6.52, 28.05], [-3.74, 4.33, 26.66], [-5.31, 2.13, 26.66], [-4.53, 6.52, 25.27], [-2.96, 2.13, 25.26], [-5.29, 2.13, 23.92], [-3.76, 4.33, 23.89], [-2.96, 2.12, 22.38], [-4.53, 6.52, 22.47], [-3.68, 4.36, 21.13], [-5.39, 2.1, 21.19]], "largest_force_eV_per_A": 0.028}, "run_times": ["structure search with the learned potential PET-MAD and D3 (144 atoms): 260 s on 16 vCPUs (AMD EPYC).", "r²SCAN+rVV10 relaxation of a slab in our DFT code, 5 runs (60 to 144 atoms): 77 to 628 s each on 16 vCPUs (Intel Xeon).", "r²SCAN+rVV10 single point of a slab in our DFT code, 2 runs (144 atoms): 281 to 384 s each on 60 vCPUs (Intel Xeon).", "r²SCAN+rVV10 single point of a slab in our DFT code, 3 runs (60 to 84 atoms): 79 to 180 s each on 16 vCPUs (Intel Xeon)."]}